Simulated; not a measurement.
{"formula": "ZrTa2Nb", "space_group": "P4/mmm", "property": "Bader charges", "method": {"name": "r²SCAN, with Bader's analysis of the density", "program": "our DFT code", "known_error": "In our tests on over 100 crystals, our DFT code's and VASP's mean charges of an element differed by 0.01 e in the median, and by about 0.3 e at most, in perchlorates, where our DFT code's match a calculation with all the electrons."}, "notes": ["A Bader charge is not an oxidation state: in a salt it's usually smaller, and in an alloy it also counts how the atoms share the space.", "Our own script averages the atoms' charges, and gives any maximum of the density on a bond between two like atoms of a non-metal or metalloid to those atoms.", "Electrons between the atoms, as in an electride, count as an atom's unless the density has a maximum there.", "The values leave out spin–orbit coupling."], "structure": {"cell": {"a": 3.338, "c": 6.935}, "sites": [["Zr", "1a", 0, 0, 0], ["Ta", "2h", 0.5, 0.5, 0.277], ["Nb", "1b", 0, 0, 0.5]], "relaxed_in": "r²SCAN", "starting_structure": "a calculated one from the Alexandria database"}, "values": {"mean_charges_e": {"Zr": 0.91, "Ta": -0.47, "Nb": 0.03}, "mean_basin_volumes_Å3": {"Zr": 16.7, "Ta": 21.7, "Nb": 17.2}}, "ground_state": {"method": "r²SCAN", "program": "our DFT code", "energy_above_hull_meV_per_atom": 98, "magnetic_order": "none"}, "run_times": {"this_property": ["Our DFT code, r²SCAN single point with Bader charges (4 atoms, 2,700 k-points): 16 s on 4 vCPUs (AMD EPYC)."]}}